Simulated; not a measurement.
{"formula": "La2O2(SO4)", "space_group": "C2/c", "property": "relaxed structure and ground state", "method": {"name": "optB88-vdW", "program": "VASP 6.6.1", "in_general": "The crystal is relaxed with density functional theory in VASP, a plane-wave PAW code, using optB88-vdW, a nonlocal van der Waals functional, with spin. DFT starts from a learned potential's guess (PET-MAD or PET-OMat) where that lies near the starting structure, and from the starting structure too where the guess goes far. A few collinear magnetic orders are tried wherever a moment survives, and the relaxation keeps the starting symmetry unless such an order lowers it. All this is at 0 K, for perfectly ordered crystals, without zero-point energy, spin–orbit coupling or a Hubbard U. VASP gives the energies, forces and stresses, and our own optimiser moves the atoms and the cell, with the stress corrected for the finite cutoff."}, "values": {"volume_Å3_per_atom": 13.8, "density_g_per_cm3": 5.43, "formation_energy_eV_per_atom": -2.928, "band_gap_eV": 4.64, "least_direct_gap_eV": 4.82, "magnetic_order": "none"}, "structure": {"cell": {"a": 14.401, "b": 4.295, "c": 8.405, "beta": 107.1}, "sites": [["La", "8f", 0.1673, 0.0062, 0.0836], ["S", "4e", 0, 0.4435, 0.25], ["O", "8f", 0.001, 0.2384, 0.3953], ["O", "8f", 0.0898, 0.3632, 0.7936], ["O", "8f", 0.247, 0.4865, 0.6235]], "relaxed_in": "optB88-vdW", "starting_structure": "a calculated one from the Materials Project", "before_relaxation": {"space_group": "C2/c", "cell": {"a": 14.371, "b": 4.28, "c": 8.373, "beta": 107.07}, "sites": [["La", "8f", 0.1673, 0.0059, 0.0836], ["S", "4e", 0, 0.442, 0.25], ["O", "8f", 0.0009, 0.2387, 0.3939], ["O", "8f", 0.0887, 0.3661, 0.7932], ["O", "8f", 0.2473, 0.4868, 0.6236]]}}, "notes_on_the_results": {"notes": ["Relaxed La₂O₂(SO₄): space group C2/c, 18 atoms in the primitive cell, 13.80 Å³ per atom, 5.43 g/cm³", "Neighbours: La has 8 O at 2.38 to 2.83 Å [1 more O at 3.39 Å]. S has 4 O (2 at 1.49 and 2 at 1.50 Å). O1 has 1 S at 1.50 Å and 2 La at 2.67 Å. O2 has 1 S at 1.49 Å and 2 La at 2.82 and 2.83 Å. O3 has 4 La (1 at 2.38, 2 at 2.41 and 1 at 2.44 Å). The shortest La–La distance is 3.74 Å.", "Formation energy: −2.928 eV per atom, from double hcp La (space group P6_3/mmc), orthorhombic S₈ (space group Fddd) and O₂ molecules.", "Magnetism: no moments survive from a start with parallel spins.", "Band gap (optB88-vdW): 4.64 eV, indirect, from a point near k = (0.66, 0.29, −0.38) to Γ. The least direct gap is 4.82 eV, at a point near k = (0.46, 0.32, −0.22). Here k is in the reciprocal axes of the conventional cell."]}, "run_times": {"this_calculation": ["VASP, optB88-vdW single point, 2 runs (18 atoms): 82 s (24 k-points, spin-polarised, light settings) and 3.2 min (96 k-points) on 32 vCPUs (AMD EPYC).", "The learned potential PET-OMat, finite-difference Hessian to precondition DFT's relaxation (18 atoms): 10 s on 4 vCPUs (AMD EPYC).", "VASP, optB88-vdW relaxation (18 atoms, 24 k-points, 3 steps): 2.1 min on 32 vCPUs (AMD EPYC).", "VASP, optB88-vdW single point with band energies (18 atoms, 36 k-points, bands at 179 k-points): 6.0 min on 32 vCPUs (Intel Xeon).", "Together these used 6.8 vCPU-hours."]}}